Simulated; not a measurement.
{"formula": "LiScPtSi", "space_group": "F-43m", "property": "spin–orbit splittings at the band edges", "method": {"name": "r²SCAN with spin–orbit coupling", "program": "dft", "known_error": "In our tests on 11 semiconductors with no atom heavier than tellurium, r²SCAN's split-off energies were typically 5% under the measured ones (in Carrier and Wei, arXiv:cond-mat/0403409), while its gaps are usually too narrow, and its spin splittings have had only one test against measurement (Sakano et al., arXiv:1205.3005)."}, "notes": ["The bands, and so the gap, were made self-consistent with spin–orbit coupling, with no atom moved.", "Coordinates of k are in the reciprocal axes of the conventional cell.", "The remaining notes are on the crystal's structure and ground state.", "In an intermetallic compound, boride, carbide or silicide of a transition metal, the gap in r²SCAN can be too wide as well as too narrow."], "values": {"r²SCAN_gap_without_the_coupling_eV": 1.36, "r²SCAN_gap_with_the_coupling_eV": 1.35, "valence_top_at": "near k = (0.26, 0.26, 0)", "conduction_bottom_at": "near k = (0.44, 0, 0)", "valence_spin_splitting_meV": 38, "conduction_spin_splitting_meV": 0}, "structure": {"cell": {"a": 6.177}, "sites": [["Li", "4a", 0, 0, 0], ["Sc", "4c", 0.25, 0.25, 0.25], ["Pt", "4b", 0.5, 0.5, 0.5], ["Si", "4d", 0.75, 0.75, 0.75]], "relaxed_in": "r²SCAN", "starting_structure": "a calculated one from the Open Quantum Materials Database"}, "ground_state": {"method": "r²SCAN", "program": "dft", "energy_above_hull_meV_per_atom": 0, "magnetic_order": "none"}, "notes_on_the_results": {"notes": ["Without the coupling, neither edge is a threefold level that lies clear of the other bands, so no split-off energy is given.", "Spins at the valence edge: the band's two branches lie 38 meV apart. The edge is a valley away from the k-points at which time reversal makes them meet, so it has no linear coefficient.", "Spins at the conduction edge: the band's two branches lie within 1 meV of each other. The edge is a valley away from the k-points at which time reversal makes them meet, so it has no linear coefficient. Of such points the band comes nearest to the edge at X, 35 meV higher, near which its branches part by 2αk, with α of 0.09 eV Å across [1 0 0] and next to nothing along it."]}, "run_times": {"this_property": ["r²SCAN+SOC single point with band energies (4 atoms, 6×6×6 k-mesh, with a search for the band edges over many further k-points): 11 s on 4 vCPUs (Intel Xeon)."]}}